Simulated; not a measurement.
{"formula": "BaAu4", "space_group": "I4/mmm", "property": "Mössbauer parameters", "of": {"nucleus": "197Au"}, "method": {"name": "r²SCAN", "program": "dft", "known_error": "Those of linear gold(I) were 11 to 38% too small, and those of square-planar gold(III) up to 1.9 mm/s off, most of all where the measured one is near zero."}, "notes": ["Spin–orbit coupling is left out, which can move the gradients at and beside Au. In our tests it moved some heavy elements' by next to nothing, and Bi's in Bi₂Se₃ by over half.", "The line was fitted to shifts from −1.47 to +2.45 mm/s, so one outside that range may be further off."], "values": {"sites": {"Au1": {"isomer_shift_mm_per_s": null, "quadrupole_splitting_mm_per_s": 1.23, "Vzz_1e21_V_per_m2": 11.6, "asymmetry": 0, "Vzz_axis": "along c"}, "Au2": {"isomer_shift_mm_per_s": null, "quadrupole_splitting_mm_per_s": -2.15, "Vzz_1e21_V_per_m2": -20.2, "asymmetry": 0, "Vzz_axis": "along c (towards a neighbouring Au)"}}}, "structure": {"cell": {"a": 4.65, "c": 11.325}, "sites": [["Ba", "2a", 0, 0, 0], ["Au", "4d", 0, 0.5, 0.25], ["Au", "4e", 0, 0, 0.3836]], "relaxed_in": "r²SCAN", "starting_structure": "a calculated one from the Alexandria database"}, "ground_state": {"method": "r²SCAN", "program": "dft", "energy_above_hull_meV_per_atom": 38, "magnetic_order": "none"}, "notes_on_the_results": {"notes": ["The parameters are for atoms at rest. Velocities are for the γ ray of 77.3 keV. The splitting has the sign of eQVzz, for the ground level's tabulated quadrupole moment Q of +547 mb (Stone, IAEA, INDC(NDS)-0833, 2021). A site's number counts its element's sites in the structure's order.", "At Au1 the isomer shift comes out as +2.76 mm/s.", "At Au2 the isomer shift comes out as +2.98 mm/s.", "By Löwdin's projections in the DFT code, Au1's d orbitals hold 9.78 electrons, and dxy + dx²−y² − (dxz + dyz)/2 − dz² is 0.00, with z along the axis of Vzz; Au2's d orbitals hold 9.74 electrons, and dxy + dx²−y² − (dxz + dyz)/2 − dz² is +0.01, with z along the axis of Vzz. These counts move charge from anions to cations, so they compare only between sites with like neighbours, and to about 0.03 electron. A positive imbalance makes Vzz more positive, but uneven p orbitals, which aren't counted, often outweigh it.", "The isomer shift is against a source in Pt, from the density at the nucleus by a straight line that is fitted to the measured shifts of 12 sites. It misses those by nearly a fifth of their range, so the shift isn't given as a value."]}, "run_times": {"this_property": ["r²SCAN single point with electric field gradients (5 atoms, 3,888 k-points): 61 s on 4 vCPUs (Intel Xeon).", "r²SCAN single point with electric field gradients on a coarser k-mesh as a check (5 atoms, 1,600 k-points): 16 s on 4 vCPUs (Intel Xeon).", "r²SCAN single point (5 atoms, 864 k-points): 22 s on 4 vCPUs (AMD EPYC).", "Together these used 6.6 vCPU-minutes."]}}